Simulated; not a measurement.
{"formula": "Ti5VPt2", "space_group": "P-4m2", "property": "electric field gradients and quadrupole couplings", "method": {"name": "r²SCAN", "program": "dft", "known_error": "These runs use the DFT code's usual PAW data, as the ground state did."}, "notes": ["The gradients are for atoms at rest. Vzz is the tensor's principal value of largest size. A coupling is the size of eQVzz/h, for the isotope's tabulated quadrupole moment Q (Stone, IAEA, INDC(NDS)-0833, 2021). A site's number counts its element's sites in the structure's order.", "Spin–orbit coupling is left out, which can move the gradients at and beside Pt. In our tests it moved some heavy elements' by next to nothing, and Bi's in Bi₂Se₃ by over half.", "We haven't compared a gradient at Pt with measurement, so the known error doesn't cover it.", "The gradients are those of the magnetic state, whose order, uneven filling of the orbitals or slight distortion can give a site a gradient or an asymmetry that the structure's symmetry forbids. Where it makes a site's atoms differ, the largest is given. An NQR line leaves out the hyperfine field of that order, which would split it.", "The remaining notes are on the crystal's structure and ground state.", "r²SCAN can give a metal moments that are too large, or that the real one lacks, and can choose the wrong order."], "caution": "Some of these results are doubtful; see the notes after them.", "structure": {"cell": {"a": 4.985, "c": 5.003}, "sites": [["Ti", "1a", 0, 0, 0], ["Ti", "4k", 0.2492, 0.5, 0.2537], ["V", "1d", 0, 0, 0.5], ["Pt", "2g", 0, 0.5, 0.753]], "relaxed_in": "r²SCAN", "starting_structure": "a calculated one from the Open Quantum Materials Database"}, "values": {"sites": {"Ti1": {"Vzz_1e21_V_per_m2": 3.63, "asymmetry": 0.0, "isotope": "49Ti", "quadrupole_coupling_size_MHz": 21.7, "highest_NQR_line_MHz": 4.64}, "Ti2": {"Vzz_1e21_V_per_m2": 4.53, "asymmetry": 0.15, "isotope": "49Ti", "quadrupole_coupling_size_MHz": 27.1, "highest_NQR_line_MHz": 5.78}, "V": {"Vzz_1e21_V_per_m2": 2.65, "asymmetry": 0.0, "isotope": "51V", "quadrupole_coupling_size_MHz": 3.34, "highest_NQR_line_MHz": 0.715}, "Pt": {"Vzz_1e21_V_per_m2": 4.0, "asymmetry": 0.03, "Vzz_axis": "at right angles to c"}}}, "ground_state": {"method": "r²SCAN", "program": "dft", "energy_above_hull_meV_per_atom": 2, "magnetic_order": "antiferromagnetic"}, "notes_on_the_results": {"notes": ["Among the atoms of Pt, Vzz lies along 2 different directions.", "By Löwdin's projections in the DFT code, Pt's d orbitals hold 8.84 electrons, and dxy + dx²−y² − (dxz + dyz)/2 − dz² is −0.01, with z along the axis of Vzz. These counts move charge from anions to cations, so they compare only between sites with like neighbours, and to about 0.03 electron. A positive imbalance makes Vzz more positive, but uneven p orbitals, which aren't counted, often outweigh it.", "The gradient at Pt is what is left of large parts that cancel.", "At Ti1, Ti2 and V, a coarser mesh of k-points may change the gradient by up to a quarter, or by 0.04 × 10²¹ V/m² where it is small.", "The remaining notes are on the crystal's structure and ground state.", "In its magnetic order, a distortion shifts atoms by up to 0.01 Å, which is averaged out in the structure that is given."]}, "run_times": {"this_property": ["r²SCAN single point with electric field gradients (16 atoms, 9×9×9 k-mesh, spin-polarised): 2.0 min on 16 vCPUs (Intel Xeon).", "r²SCAN single point with electric field gradients on a coarser k-mesh as a check (16 atoms, 7×7×7 k-mesh, spin-polarised): 3.1 min on 16 vCPUs (Intel Xeon).", "r²SCAN single point (16 atoms, 7×7×7 k-mesh, spin-polarised): 70 s on 16 vCPUs (AMD EPYC).", "Together these used 1.7 vCPU-hours."]}}